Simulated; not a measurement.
{"formula": "VSb3(PO4)6", "space_group": "P1", "property": "refractive index and optical absorption", "method": {"name": "r²SCAN+U by independent particles, moved to HSE06's gap, without excitons, local fields, phonons or spin–orbit coupling", "program": "dft", "known_error": "We have no test on magnets, and in our tests on 54 other crystals with direct gaps over 1.2 eV, it missed the refractive index measured below the gap by 3% on average."}, "notes": ["In a magnet one shift for all transitions is crude, and those within an ion's own shell, which colour many such crystals, are missing. If p, d or f levels of Sb form a band edge, spin–orbit coupling mixes them, which can brighten a weak or forbidden transition, though not one that parity forbids, and can shrink the spread between polarisations.", "The onsets share the error of HSE06's gap. In our tests on seven magnetic oxides of Ti or V, HSE06's gap was 0.9 to 2.2 eV wider than the measured one.", "The remaining notes are on the crystal's structure and ground state.", "In our tests on oxides, the gap in r²SCAN with a U missed measured ones by 0.5 eV on average, and was about as often too wide as too narrow.", "r²SCAN+U can choose the wrong magnetic order, or give one to a crystal that really has none.", "With a U, an order of the d orbitals can distort a crystal far more than it really does."], "caution": "Some of these results are doubtful; see the notes after them.", "values": {"refractive_index_at_long_wavelengths": 1.67, "electronic_permittivity": 2.78, "refractive_index_at_589_nm": 1.69, "birefringence_at_long_wavelengths": 0.006, "birefringence_at_589_nm": 0.009, "abbe_number": null, "onset_of_direct_absorption_at_1_per_μm_eV": 3.42, "onset_above_band_gap_eV": 0.73, "onset_of_direct_absorption_at_10_per_μm_eV": 5.84, "direct_absorption_at_589_nm_per_μm": 0, "efficiency_of_an_ideal_solar_cell_0.5_μm_thick_by_direct_absorption_percent": 2.5}, "structure": {"cell": {"a": 8.294, "b": 8.297, "c": 8.869, "alpha": 117.85, "beta": 90.01, "gamma": 119.97}, "sites": [["V", "1a", 0, 0, 0], ["Sb", "1a", 0.207, 0.4169, 0.6265], ["Sb", "1a", 0.5064, 0.0146, 0.5234], ["Sb", "1a", 0.7136, 0.4292, 0.1452], ["P", "1a", 0.1026, 0.5003, 0.3243], ["P", "1a", 0.3151, 0.2146, 0.8228], ["P", "1a", 0.3944, 0.2181, 0.3231], ["P", "1a", 0.6065, 0.9228, 0.8233], ["P", "1a", 0.8215, 0.9262, 0.3225], ["P", "1a", 0.8972, 0.5049, 0.8224], ["O", "1a", 0.0174, 0.0939, 0.4777], ["O", "1a", 0.033, 0.4225, 0.7749], ["O", "1a", 0.0559, 0.3007, 0.1537], ["O", "1a", 0.0747, 0.4617, 0.4807], ["O", "1a", 0.1182, 0.1014, 0.8429], ["O", "1a", 0.2429, 0.0915, 0.15], ["O", "1a", 0.3156, 0.6946, 0.3733], ["O", "1a", 0.3365, 0.0354, 0.6746], ["O", "1a", 0.3484, 0.3841, 0.7747], ["O", "1a", 0.3763, 0.0557, 0.3737], ["O", "1a", 0.3811, 0.4014, 0.4774], ["O", "1a", 0.3889, 0.7389, 0.7761], ["O", "1a", 0.4806, 0.3534, 0.9989], ["O", "1a", 0.6022, 0.342, 0.3103], ["O", "1a", 0.6365, 0.9748, 0.6745], ["O", "1a", 0.6433, 0.1258, 0.9992], ["O", "1a", 0.6765, 0.9942, 0.3726], ["O", "1a", 0.6967, 0.3352, 0.6737], ["O", "1a", 0.7372, 0.7055, 0.3097], ["O", "1a", 0.7399, 0.859, 0.8425], ["O", "1a", 0.8481, 0.9055, 0.1501], ["O", "1a", 0.8699, 0.5141, 0.9981], ["O", "1a", 0.9664, 0.5717, 0.3103], ["O", "1a", 0.9825, 0.7221, 0.8435]], "relaxed_in": "r²SCAN+U (U = 1 eV on V)", "starting_structure": "a calculated one from the Alexandria database"}, "ground_state": {"method": "r²SCAN+U", "program": "dft", "energy_above_hull_meV_per_atom": 0, "magnetic_order": "ferromagnetic", "kind_of_order_is_decided_in_this_method": false}, "notes_on_the_results": {"notes": ["Every transition is moved up by 1.21 eV, which makes the least direct gap 2.69 eV, as in HSE06. That is also its band gap.", "The transition across r²SCAN+U's least direct gap, at Γ, is weak: its Kane energy 2|p|²/m is 0.01 eV, as a mean over polarisations. No transition at that point up to 3.0 eV higher has a mean Kane energy of 1 eV.", "Direct absorption that is under 1 per μm, but can still matter in a thick piece, begins at the least direct gap of 2.69 eV.", "Some polarisation reaches 1 per μm at 2.98 eV, but from 3.08 to 3.34 eV none does, and only at 3.68 eV do they all. The first polarisation lies nearly perpendicular to the ac plane and the last at 38° from a, 84° apart. In between, the strongest absorption falls back to 0.02 per μm, at 3.60 eV.", "Up to 10 eV, the mean ε₂, smoothed, has peaks of 0.35 at 3.7 eV, 1.1 at 6.1 eV, 1.2 at 7.0 eV and 1.4 at 7.7 eV.", "The mean index rises by 0.0193 from 656 to 486 nm, for an Abbe number of 35.6, which doesn't count, since the crystal absorbs at or near those wavelengths.", "Sunlight (AM1.5G) offers 4.1 mA/cm² above the band gap of 2.69 eV, of which a film 500 nm thick on a mirror, with no reflection at its front, absorbs 1.2. With only the radiative loss of a perfect absorber with that gap, a film's efficiency would be 2.5%.", "A weaker band lies below the main absorption, and the onset at 1 per μm may be either's.", "The remaining notes are on the crystal's structure and ground state.", "The crystal's structure is within 0.1 Å of space group R3.", "The crystal's relaxation began in space group R3 with 34 atoms in the primitive cell, and didn't keep that symmetry.", "The magnetic order is undecided, since the lowest states are too close to rank with confidence. The spins lie 8.3 Å or more apart and hardly couple, so they would be paramagnetic at all but the lowest temperatures."]}, "run_times": {"this_property": ["HSE06 single point with band energies (34 atoms, 3×3×3 k-mesh, bands at 8 k-points, spin-polarised): 2.9 min on 32 vCPUs (AMD EPYC).", "r²SCAN+U single point with independent-particle optics, 2 runs (34 atoms, 90 k-points, spin-polarised): 3.9 min (1 k-point for the optics, 48 empty bands) and 60 min (103 empty bands) on 16 vCPUs (AMD EPYC).", "Together these used 18 vCPU-hours."]}}